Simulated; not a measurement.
{"formula": "AgMn4S8", "space_group": "F-43m", "property": "orbital make-up of the electronic states", "method": {"name": "r²SCAN, with Löwdin's projections of the states", "program": "our DFT code", "known_error": "In our tests on 61 crystals, our DFT code and VASP agreed within 0.05 eV on a centre and 1 point on a share nine times in ten, but another choice of orbitals often changes a share by 10 to 60% of itself, and typically moves a centre by 0.1 eV, or by 0.3 for an early metal's d and 0.7 for a metal's p."}, "notes": ["Our DFT code projects the states on free atoms' orbitals, made orthogonal by Löwdin's method, and our own script averages over energy, so counts and shares are approximate.", "A shell's centre is the mean energy of the middle 80% of its filled states, over all its element's atoms, and its marks are the means around their 10% and 90% points. Its count includes its share of the bonds, so a formally empty shell has one too.", "Energies are from the Fermi level, and states are counted down to −12 eV, or −17 for S 3p. A shell may have gaps between its marks, so its centre is a mean and needn't be a level. Weight in a distant band can pull a mark far out, and the centre too.", "Densities of states are of both spins, and are converged to about 5%, except beside narrow peaks and in dips. Those at the Fermi level are averaged over about 0.1 eV, so beside a steep edge they take in its tail.", "The rest of the states lies in shells that aren't named, such as most elements' outer s, or in no orbital, as between the atoms. Most metals' empty p shells aren't projected on, so their neighbours' counts and shares take in part of that weight.", "The remaining notes are on the crystal's structure and ground state.", "Without a U, r²SCAN can turn an insulating sulfide or selenide with moments into a metal, as r²SCAN did GaV₄S₈ in our tests, though most such metals had no gap in HSE06 either.", "r²SCAN can give a metal moments that are too large, or that the real one lacks, and can choose the wrong order."], "values": {"filled_shells": {"Ag 4d": {"electrons_per_atom": 9.6, "centre_eV": -4.39, "lower_mark_eV": -5.9, "upper_mark_eV": -2.1}, "Mn 3d": {"electrons_per_atom": 5.2, "centre_eV": -3.99, "lower_mark_eV": -5.5, "upper_mark_eV": -2.3}, "S 3p": {"electrons_per_atom": 4.7, "centre_eV": -3.71, "lower_mark_eV": -6.0, "upper_mark_eV": -1.4}}, "states_at_the_fermi_level_per_eV_per_atom": 0.33, "mean_states_per_eV_per_atom_in_ranges_from_the_fermi_level": {"−1.5 to 0 eV": 0.27, "−0.3 to 0 eV": 0.22, "0 to 0.3 eV": 0.43, "0 to 1.5 eV": 0.82}, "shares_at_the_fermi_level_percent": {"S 3p": 58, "Mn 3d": 34, "Ag 4d": 2, "the rest": 6}, "states_at_the_fermi_level_per_eV_per_atom_of_its_element": {"Ag 4d": 0.067, "Mn 3d": 0.37, "S 3p": 0.31}}, "structure": {"cell": {"a": 9.974}, "sites": [["Ag", "4a", 0, 0, 0], ["Mn", "16e", 0.3788, 0.3788, 0.3788], ["S", "16e", 0.1393, 0.1393, 0.1393], ["S", "16e", 0.6163, 0.6163, 0.6163]], "relaxed_in": "r²SCAN", "starting_structure": "a calculated one from the Alexandria database"}, "ground_state": {"method": "r²SCAN", "program": "our DFT code", "energy_above_hull_meV_per_atom": 20, "magnetic_order": "ferromagnetic"}, "notes_on_the_results": {"notes": ["Within 1.5 eV of the Fermi level the density of states, per eV and atom and averaged over about 0.1 eV, is highest (1.21) at +1.40 eV. Within 1.5 eV of the Fermi level it is lowest (0.10) at −0.35 eV."]}, "run_times": {"this_property": ["Our DFT code, r²SCAN single point with density of states (13 atoms, 6×6×6 k-mesh, 12×12×12 k-mesh for the density of states, spin-polarised): 45 s on 16 vCPUs (AMD EPYC)."]}}